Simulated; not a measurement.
{"formula": "K2PbZn2Se4", "space_group": "C2/m", "property": "orbital make-up of the electronic states", "method": {"name": "r²SCAN+rVV10, with Löwdin's projections of the states", "program": "our DFT code", "known_error": "In our tests on 61 crystals, our DFT code and VASP agreed within 0.05 eV on a centre and 1 point on a share nine times in ten, but another choice of orbitals often changes a share by 10 to 60% of itself, and typically moves a centre by 0.1 eV, or by 0.3 for an early metal's d and 0.7 for a metal's p."}, "notes": ["Our DFT code projects the states on free atoms' orbitals, made orthogonal by Löwdin's method, and our own script averages over energy, so counts and shares are approximate.", "A shell's centre is the mean energy of the middle 80% of its filled states, over all its element's atoms, and its marks are the means around their 10% and 90% points. Its count includes its share of the bonds, so a formally empty shell has one too.", "In our tests against measurement (in arXiv:1505.05245 and arXiv:2007.11150), r²SCAN put the d states of Zn and Cd 1.6 to 3.2 eV too high.", "Energies are from the valence-band top, and states are counted down to −17 eV. A shell may have gaps between its marks, so its centre is a mean and needn't be a level. Weight in a distant band can pull a mark far out, and the centre too.", "The shares of the highest filled and the lowest empty state are means over any states that are degenerate with them. Those within 0.3 eV can differ, since a flatter band nearby can outweigh that state.", "These states are calculated without spin–orbit coupling, which would split Pb 6p and Se 4p.", "The remaining notes are on the crystal's structure and ground state.", "Without spin–orbit coupling, the gap in r²SCAN+rVV10 of a compound of Pb, Bi or Po can be far wider than the real one, as it is in PbTe and Bi₂Te₃.", "With spin–orbit coupling a gap in r²SCAN+rVV10 is usually too narrow, so it needn't be nearer the real one than the gap without."], "caution": "Some of these results are doubtful; see the notes after them.", "values": {"filled_shells": {"K 3p": {"electrons_per_atom": 6.0, "centre_eV": -14.17, "lower_mark_eV": -14.3, "upper_mark_eV": -14.0}, "Pb 6s": {"electrons_per_atom": 2.0, "centre_eV": -7.13, "lower_mark_eV": -9.3, "upper_mark_eV": -1.0}, "Pb 6p": {"electrons_per_atom": 1.7, "centre_eV": null, "lower_mark_eV": null, "upper_mark_eV": -1.7}, "Zn 3d": {"electrons_per_atom": 10.0, "centre_eV": -7.08, "lower_mark_eV": -7.2, "upper_mark_eV": -6.8}, "Se 4p": {"electrons_per_atom": 5.1, "centre_eV": -2.43, "lower_mark_eV": -5.2, "upper_mark_eV": -0.9}}, "shares_within_0.3_eV_of_the_valence_band_top_percent": {"Se 4p": 79, "Pb 6s": 14, "Pb 6p": 1, "the rest": 6}, "shares_within_0.3_eV_of_the_conduction_band_bottom_percent": {"Pb 6p": 44, "Se 4p": 9, "the rest": 47}, "shares_of_the_highest_filled_state_percent": {"Se 4p": 80, "Pb 6s": 14, "the rest": 6}, "shares_of_the_lowest_empty_state_percent": {"Pb 6p": 54, "Se 4p": 4, "the rest": 42}}, "structure": {"cell": {"a": 16.009, "b": 4.138, "c": 7.929, "beta": 111.03}, "sites": [["K", "4i", 0.1251, 0, 0.5381], ["Pb", "2a", 0, 0, 0], ["Zn", "4i", 0.3269, 0, 0.0224], ["Se", "4i", 0.2105, 0, 0.1768], ["Se", "4i", 0.472, 0, 0.2534]], "relaxed_in": "r²SCAN+rVV10", "starting_structure": "a calculated one from the Alexandria database"}, "ground_state": {"method": "r²SCAN+rVV10", "program": "our DFT code", "energy_above_hull_meV_per_atom": 23, "magnetic_order": "none"}, "notes_on_the_results": {"notes": ["Part of Pb 6p lies far down, among the s bands, which pull its lower mark down to −12.6 eV, and can pull its centre too, which comes out at −4.09 eV, so neither is given as a value.", "The highest energy at which K 3p holds most of the states is −14.04 eV, and the next band begins 0.25 eV above that.", "The rest of the states lies in shells that aren't named, such as most elements' outer s, or in no orbital, as between the atoms. At the conduction-band bottom it is so large that the named shells are a poor description. Most metals' empty p shells aren't projected on, so their neighbours' counts and shares take in part of that weight."]}, "run_times": {"this_property": ["Our DFT code, r²SCAN+rVV10 single point with density of states (9 atoms, 196 k-points, 1,568-point k-mesh for the density of states): 42 s on 16 vCPUs (Intel Xeon)."]}}